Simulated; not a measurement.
{"formula": "InSbS4", "space_group": "P2/m", "property": "surface energy and band edges", "of": {"face": "(0 0 1)", "termination": "2 S, with InSb at 1.47 Å beneath it as cut"}, "method": {"name": "r²SCAN+rVV10 on a slab, with HSE06 for the band edges that are marked so", "program": "dft", "known_error": "In our tests on ten faces, ionisation energies were on average 0.4 eV off in HSE06 and 0.8 in r²SCAN, and up to 1.1 and 1.7 too low (MgO), and seven faces' affinities 0.3 and 0.4 eV off on average, and up to 0.9 and 1.2; the surface energy is untested."}, "notes": ["Layers, chains or molecules can stay where the learned potential left them, with forces under the limit, so the outer atoms' moves are unsure.", "The cut breaks no bond between nearest neighbours.", "The slab is bare and stoichiometric. A learned potential (PET-OMat) chose its cut and starting positions, from which r²SCAN+rVV10 relaxed it, with its middle held. A reconstruction may have been missed.", "The values leave out spin–orbit coupling.", "The remaining notes are on the crystal's structure and ground state.", "Without spin–orbit coupling, a narrow gap in r²SCAN+rVV10 of a compound of Sb, Te, Hg or Tl can be too wide as well as too narrow."], "values": {"surface_energy_J_per_m2": 0.15, "cleavage_energy_meV_per_A2": 18.3, "ionisation_energy_eV": 6.6, "electron_affinity_eV": 6.03, "ionisation_energy_hse06_eV": 6.93, "electron_affinity_hse06_eV": 5.81, "gap_at_face_eV": 0.56, "tensile_surface_stress_averaged_over_directions_N_per_m": 0.1, "outer_atoms_move_out_from_slab_middle_A": {"S": 0.01}}, "structure": {"cell": {"a": 6.381, "b": 3.666, "c": 5.909, "beta": 89.8}, "sites": [["In", "1a", 0, 0, 0], ["Sb", "1e", 0.5, 0.5, 0], ["S", "2m", 0.3423, 0, 0.251], ["S", "2n", 0.1817, 0.5, 0.7544]], "relaxed_in": "r²SCAN+rVV10", "starting_structure": "a calculated one from the Alexandria database", "slab": {"atoms": 24, "thickness_A": 23.6, "surface_cell": {"a": 3.67, "b": 6.38, "gamma": 90.0}}}, "ground_state": {"method": "r²SCAN+rVV10", "program": "dft", "energy_above_hull_meV_per_atom": 66, "magnetic_order": "none"}, "run_times": {"this_property": ["The learned potential PET-OMat, first guess at the structure, which DFT may not use (6 atoms): 7 s on 4 vCPUs (AMD EPYC).", "The learned potential PET-OMat, screening and relaxations of candidate slabs, 3 runs (at most 128 atoms): from 62 s (1 face) to 2.7 min (13 faces) on 16 vCPUs (AMD EPYC), summing to 6.0 min.", "r²SCAN+rVV10 relaxation in a fixed cell, 7 runs (cell with vacuum): from 19 s (18 atoms, 28 k-points, 4 steps) to 2.9 min (72 atoms, 25 k-points, 8 steps) on 16 vCPUs, summing to 9.5 min.", "r²SCAN+rVV10 single point, 13 runs: from 7 s (12 atoms, 128 k-points) to 3.4 min (72 atoms, 56 k-points, cell with vacuum) on 16 vCPUs (AMD EPYC), summing to 13 min.", "r²SCAN+rVV10 single point, 2 runs: 12 s (6 atoms, 240 k-points) and 17 s (18 atoms, 15 k-points, cell with vacuum) on 4 vCPUs (AMD EPYC).", "r²SCAN+rVV10 single point with band energies, 2 runs (cell with vacuum): 20 s (24 atoms, 40 k-points, bands at 26 k-points) and 2.0 min (84 atoms, 15 k-points, bands at 17 k-points) on 16 vCPUs (AMD EPYC).", "r²SCAN+rVV10 single point with band energies, 2 runs (6 atoms, bands at 1 k-point): 9 s (108 k-points) and 10 s (144 k-points) on 4 vCPUs (AMD EPYC).", "HSE06 single point with band energies (6 atoms, 108 k-points, bands at 7 k-points): 10 s on 16 vCPUs (AMD EPYC).", "HSE06 single point, 3 runs (cell with vacuum): from 26 s (18 atoms, 15 k-points) to 4.2 min (60 atoms, 6 k-points) on 16 vCPUs (AMD EPYC), summing to 7.4 min.", "Together these used 10 vCPU-hours.", "These runs were for 3 cuts of its faces together."]}}